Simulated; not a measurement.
{"material": "amorphous Hf₅₇Al₂₆Ti₁₇ oxide", "family": "amorphous high-κ oxides", "design": {"base": "Hf", "second": "Ti", "second_percent": 17, "third": "Al", "third_percent": 26, "fourth": null, "fourth_percent": 0, "nitrogen": 0}, "nominal_atomic_percent": {"Al": 9.06, "Hf": 19.86, "O": 65.16, "Ti": 5.92}, "method": "One cell of this glass, which learned potentials quenched from the melt and DFT then relaxed. One cell's values scatter about the glass's. Springs kept the hot anions from pairing. So fast a quench leaves more disorder than a real glass has, and the composition may really crystallise or unmix. VASP then calculated the cells in r²SCAN+rVV10 at one k-point, without spin. A cell counts as relaxed if no force is over 0.15 eV/Å. A learned potential proposes how the ions follow a strain or a field, and directions in which it slides are pinned. That can leave one cell's modulus a fifth too high. The moduli are Voigt's averages, an upper bound. Neighbours are counted within 1.32 times the cation's usual distance to its three nearest anions, and their means are over the cations. The mean bond length averages each kind of bond's median. The formation energy is from the elements' crystals and molecules, whose runs had their own cutoff and k-meshes, with no correction. The electrons' responses are plain r²SCAN's. The spectrum is of independent electrons on a finer mesh, with the empty bands raised by HSE06's shift. Tauc's line is fitted where α is 30,000 to 200,000 per cm, and no gap is given where it ends well below the cells' lowest transitions. The index is at 633 nm, from ε∞ in a finite field, with that spectrum's dispersion.", "check_against_measurements": {"summary": "Against measurements on dense films and bulk glasses of oxides and oxynitrides, this method's mean error, and its root-mean-square error in a change, were: density 1% low and 5% (45 cases); Young's modulus 18% low and 21% (29 cases); index 1% high and 3% (34 cases); dielectric constant κ 3% low and 37% (76 cases); Tauc gap 13% low and 23% (31 cases, and 1 with no value). Over amorphous materials of all sorts, they were 1% high and 2% for 50 bond lengths, and 1% high and 13% for 53 coordination numbers. No formation energy or thermal conductivity was compared.", "properties": {"density": {"bar": "met", "least_change_taken_as_resolved": "12%"}, "Young's modulus": {"bar": "missed, with an error in a change of 21% (23% among films), against a bar of 11% and 64% for predicting no change", "least_change_taken_as_resolved": "26%"}, "refractive index": {"bar": "missed, with an error in a change of 4.1% among films, against a bar of 3.5% and 19% for predicting no change", "least_change_taken_as_resolved": "7%"}, "dielectric constant κ": {"bar": "missed, with an error in a change of 37% (45% among films), against a bar of 15% and 90% for predicting no change", "least_change_taken_as_resolved": "57%"}, "Tauc gap": {"bar": "missed, with an error in a change of 23%, against a bar of 9% and 39% for predicting no change", "least_change_taken_as_resolved": "26%"}, "mean bond length": {"bar": "missed, with an error in a change of 2.7% among films, against a bar of 2% and 22% for predicting no change", "least_change_taken_as_resolved": "4%"}, "mean coordination number": {"bar": "missed, with an error in a change of 13% (15% among films), against a bar of 10% and 69% for predicting no change", "least_change_taken_as_resolved": "17%"}}}, "atoms_in_the_cell": {"Al": 10, "Hf": 20, "O": 67, "Ti": 6}, "density_g_per_cm3": 7.17, "mean_coordination": 5.694, "mean_bond_length_angstrom": 2.021, "formation_energy_ev_per_atom": -3.506, "static_dielectric_constant": 16.081, "refractive_index": 2.046, "tauc_gap_ev": 4.392, "electronic_dielectric_constant": 4.06, "hse06_gap_between_levels_at_gamma_ev": 4.844, "failures": ["It gave no elastic constants. They came out unstable, which this method's noise can cause."], "structure_from_the_learned_potential": {"cubic_cell_side_angstrom": 10.69, "positions_angstrom": {"Al": [[7.64, 0.079, 10.38], [6.44, 2.86, 0.486], [4.376, 2.056, 2.635], [6.707, 4.136, 3.431], [9.805, 8.142, 4.648], [10.561, 0.294, 1.136], [7.834, 5.22, 0.367], [7.142, 9.739, 6.044], [10.496, 10.584, 5.531], [4.152, 4.854, 9.478]], "Hf": [[4.974, 7.158, 0.471], [3.023, 1.454, 10.524], [4.379, 8.237, 3.857], [2.123, 8.684, 0.37], [8.766, 4.168, 8.379], [7.909, 5.919, 5.608], [0.046, 0.9, 8.847], [2.908, 5.002, 1.76], [1.158, 2.502, 4.232], [3.239, 7.081, 7.361], [2.613, 3.317, 7.575], [0.532, 5.376, 6.077], [5.703, 1.843, 7.649], [8.444, 2.352, 5.907], [3.196, 0.073, 6.43], [0.607, 5.713, 9.835], [1.914, 10.325, 3.225], [7.839, 7.501, 8.906], [4.082, 5.058, 4.68], [5.293, 9.702, 8.755]], "O": [[10.524, 7.045, 3.224], [5.725, 8.079, 2.181], [2.896, 8.679, 2.52], [1.212, 3.265, 6.156], [9.096, 4.338, 6.221], [7.297, 0.817, 6.294], [4.965, 3.57, 3.345], [4.792, 2.184, 0.829], [4.039, 6.232, 3.074], [7.431, 3.751, 9.971], [0.168, 4.459, 4.248], [0.401, 10.319, 7.23], [0.05, 5.102, 7.953], [10.415, 3.685, 9.99], [0.384, 9.379, 4.346], [6.791, 8.662, 7.492], [4.183, 8.762, 10.265], [0.326, 7.452, 0.208], [2.385, 4.643, 9.237], [1.809, 7.29, 9.006], [8.1, 7.546, 4.104], [9.491, 2.166, 7.892], [0.786, 1.41, 0.067], [9.994, 1.535, 5.024], [6.151, 9.097, 4.61], [3.392, 9.772, 4.737], [8.097, 10.433, 3.322], [5.523, 0.781, 3.062], [0.428, 1.181, 2.598], [6.769, 6.55, 10.475], [4.172, 0.672, 9.056], [4.583, 5.017, 0.481], [9.689, 8.161, 8.495], [1.166, 9.755, 9.516], [2.43, 3.125, 0.98], [2.516, 4.193, 3.662], [6.667, 0.792, 9.083], [9.761, 6.753, 5.742], [6.942, 4.149, 1.648], [3.365, 9.075, 7.599], [8.958, 6.087, 1.471], [5.191, 10.615, 6.847], [7.599, 5.962, 7.606], [6.928, 9.162, 10.013], [7.346, 1.337, 0.991], [4.551, 3.374, 8.63], [1.581, 0.711, 5.23], [9.396, 0.189, 10.405], [2.853, 1.555, 3.314], [9.058, 5.803, 9.706], [6.119, 5.139, 4.904], [7.456, 2.604, 4.07], [2.871, 5.128, 6.449], [0.516, 9.437, 1.643], [8.456, 8.75, 1.547], [7.096, 3.223, 7.298], [4.529, 6.433, 8.808], [3.856, 2.087, 6.495], [4.175, 7.064, 5.501], [2.752, 10.651, 1.023], [8.966, 9.476, 5.688], [1.87, 1.763, 8.587], [9.78, 3.389, 2.023], [8.291, 4.983, 3.775], [0.9, 5.062, 1.221], [2.909, 6.797, 0.731], [1.33, 7.352, 6.592]], "Ti": [[9.935, 7.727, 1.636], [7.215, 1.177, 2.897], [7.29, 8.736, 3.039], [9.839, 5.053, 2.841], [0.453, 3.177, 0.84], [0.671, 8.558, 8.095]]}}, "structure_relaxed_by_dft": {"cubic_cell_side_angstrom": 10.638, "positions_angstrom": {"Al": [[7.592, 0.051, 10.35], [6.409, 2.828, 0.463], [4.355, 2.023, 2.607], [6.662, 4.128, 3.417], [9.76, 8.108, 4.635], [10.491, 0.289, 1.125], [7.8, 5.174, 0.383], [7.069, 9.708, 6.04], [10.428, 10.536, 5.498], [4.164, 4.824, 9.44]], "Hf": [[4.938, 7.111, 0.493], [3.006, 1.442, 10.447], [4.362, 8.201, 3.827], [2.116, 8.631, 0.36], [8.734, 4.15, 8.338], [7.865, 5.899, 5.579], [0.036, 0.895, 8.795], [2.896, 4.961, 1.754], [1.154, 2.488, 4.219], [3.226, 7.031, 7.333], [2.612, 3.301, 7.54], [0.522, 5.339, 6.033], [5.693, 1.821, 7.587], [8.416, 2.365, 5.879], [3.186, 0.078, 6.406], [0.621, 5.679, 9.801], [1.917, 10.276, 3.194], [7.789, 7.441, 8.893], [4.06, 5.044, 4.655], [5.254, 9.636, 8.711]], "O": [[10.496, 7.006, 3.221], [5.71, 8.075, 2.166], [2.885, 8.616, 2.481], [1.199, 3.248, 6.134], [9.076, 4.333, 6.186], [7.285, 0.829, 6.307], [4.917, 3.555, 3.303], [4.767, 2.148, 0.804], [4.065, 6.203, 3.022], [7.406, 3.721, 9.918], [0.138, 4.396, 4.207], [0.39, 10.269, 7.188], [0.062, 5.1, 7.92], [10.393, 3.64, 9.929], [0.374, 9.344, 4.306], [6.748, 8.601, 7.467], [4.15, 8.724, 10.234], [0.323, 7.407, 0.227], [2.396, 4.618, 9.199], [1.805, 7.254, 8.966], [8.07, 7.525, 4.058], [9.452, 2.168, 7.832], [0.793, 1.378, 0.055], [9.943, 1.529, 4.97], [6.124, 9.063, 4.589], [3.382, 9.731, 4.699], [8.088, 10.421, 3.333], [5.517, 0.762, 3.031], [0.414, 1.218, 2.557], [6.729, 6.492, 10.452], [4.109, 0.656, 8.93], [4.577, 4.968, 0.494], [9.629, 8.122, 8.476], [1.168, 9.703, 9.457], [2.413, 3.094, 0.974], [2.48, 4.205, 3.663], [6.601, 0.773, 9.07], [9.707, 6.729, 5.727], [6.908, 4.106, 1.642], [3.37, 9.014, 7.55], [8.885, 6.09, 1.482], [5.199, 10.531, 6.776], [7.571, 5.922, 7.582], [6.875, 9.091, 9.983], [7.313, 1.321, 0.98], [4.543, 3.345, 8.593], [1.568, 0.704, 5.218], [9.347, 0.187, 10.34], [2.842, 1.556, 3.31], [9.028, 5.763, 9.692], [6.08, 5.103, 4.892], [7.388, 2.613, 4.081], [2.852, 5.105, 6.426], [0.52, 9.401, 1.637], [8.431, 8.784, 1.53], [7.065, 3.236, 7.254], [4.524, 6.417, 8.793], [3.859, 2.08, 6.447], [4.145, 7.029, 5.464], [2.747, 10.612, 1.033], [8.908, 9.435, 5.673], [1.85, 1.753, 8.53], [9.648, 3.382, 1.96], [8.241, 4.974, 3.754], [0.866, 5.016, 1.254], [2.868, 6.727, 0.702], [1.327, 7.324, 6.55]], "Ti": [[9.885, 7.708, 1.645], [7.206, 1.204, 2.886], [7.253, 8.733, 3.024], [9.788, 5.029, 2.805], [0.435, 3.13, 0.853], [0.654, 8.508, 8.037]]}}, "run_times": ["melt and quench on the learned potential PET-MAD-S 1.6 (with VASP's single points, to correct its pressure), 6 runs (98 to 103 atoms): 5,550 to 8,080 s each on 4 vCPUs (AMD EPYC).", "r²SCAN+rVV10 relaxation in VASP, 6 runs (98 to 103 atoms): 341 to 2,100 s each on 16 vCPUs (AMD EPYC, Intel Xeon).", "r²SCAN response to a field in VASP, 4 runs (98 to 103 atoms): 1,607 to 1,935 s each on 16 vCPUs (AMD EPYC).", "r²SCAN+rVV10 force constants in VASP, 4 runs (98 to 103 atoms): 748 to 1,114 s each on 16 vCPUs (AMD EPYC, Intel Xeon).", "r²SCAN+rVV10 elastic constants in VASP, with no result: 1,055 s on 16 vCPUs (Intel Xeon).", "HSE06 levels in VASP, 4 runs (98 to 103 atoms): 191 to 305 s each on 16 vCPUs (AMD EPYC, Intel Xeon).", "r²SCAN optical spectrum in VASP, 4 runs (98 to 103 atoms): 496 to 834 s each on 16 vCPUs (AMD EPYC, Intel Xeon).", "r²SCAN+rVV10 elastic constants in VASP, 5 runs (98 to 103 atoms): 1,037 to 1,550 s each on 16 vCPUs (AMD EPYC, Intel Xeon)."]}